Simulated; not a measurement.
{"formula": "Mg2ScTaN4", "space_group": "P2/m", "property": "Bader charges", "method": {"name": "r²SCAN, with Bader's analysis of the density", "program": "our DFT code", "known_error": "In our tests on over 100 crystals, our DFT code's and VASP's mean charges of an element differed by 0.01 e in the median, and by about 0.3 e at most, in perchlorates, where our DFT code's match a calculation with all the electrons."}, "notes": ["A Bader charge is not an oxidation state: in a salt it's usually smaller, and in an alloy it also counts how the atoms share the space.", "Our own script averages the atoms' charges, and gives any maximum of the density on a bond between two like atoms of a non-metal or metalloid to those atoms.", "The values leave out spin–orbit coupling."], "structure": {"cell": {"a": 5.36, "b": 3.119, "c": 5.409, "beta": 109.32}, "sites": [["Mg", "1a", 0, 0, 0], ["Mg", "1f", 0, 0.5, 0.5], ["Sc", "1e", 0.5, 0.5, 0], ["Ta", "1g", 0.5, 0, 0.5], ["N", "2m", 0.265, 0, 0.7409], ["N", "2n", 0.2662, 0.5, 0.2662]], "relaxed_in": "r²SCAN", "starting_structure": "a calculated one from the Alexandria database"}, "values": {"mean_charges_e": {"Mg": 1.72, "Sc": 1.89, "Ta": 2.58, "N": -1.98}, "mean_basin_volumes_Å3": {"Mg": 4.8, "Sc": 8.2, "Ta": 9.7, "N": 14.5}}, "ground_state": {"method": "r²SCAN", "program": "our DFT code", "energy_above_hull_meV_per_atom": 24, "magnetic_order": "none"}, "notes_on_the_results": {"notes": ["The remaining notes are on the crystal's structure and ground state.", "At its size, the gap in r²SCAN is typically 20 to 40% too narrow, by our tests, and can be under half the real one."]}, "run_times": {"this_property": ["Our DFT code, r²SCAN single point with Bader charges (8 atoms, 420 k-points): 15 s on 4 vCPUs (AMD EPYC)."]}}